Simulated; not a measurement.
{"material": "amorphous Y₃₇Si₃₃Al₃₀ oxynitride with 15% N", "nominal_atomic_percent": {"Al": 11.77, "N": 9.11, "O": 51.65, "Si": 12.95, "Y": 14.52}, "how_its_cells_were_made": "The learned potential PET-MAD-S 1.6 cooled 6 melts of about 101 atoms (starting temperature 3700 to 4400 K) at 82 to 97 K/ps, with its pressure corrected to DFT's, to 45% of their starting temperature, and then to 300 K in a few ps. VASP, in r²SCAN+rVV10 without spin, then relaxed each glass's atoms and volume at 0 K. Springs kept the hot anions from pairing. So fast a quench leaves more disorder than a real glass has, and the composition may really crystallise or unmix.", "cell": "Number 4 of 6. One cell's values scatter about the glass's.", "atoms_in_the_cell": {"Al": 13, "N": 10, "O": 53, "Si": 13, "Y": 15}, "structure": {"method": "A learned potential's quench, last relaxed in r²SCAN+rVV10 by our DFT code.", "cubic_cell_side_angstrom": 10.909, "positions_angstrom": {"Al": [[4.35, 0.33, 0.23], [7.56, 7.58, 3.65], [6.45, 9.48, 5.23], [10.68, 1.96, 9.73], [10.34, 6.22, 0.39], [2.94, 8.58, 1.46], [5.46, 9.89, 2.83], [2.17, 4.16, 6.24], [4.87, 6.91, 2.23], [0.22, 4.38, 8.92], [0.76, 3.51, 3.46], [1.38, 9.55, 6.81], [6.0, 6.82, 6.07]], "N": [[9.35, 7.18, 3.5], [4.82, 8.26, 5.7], [7.79, 2.65, 6.83], [1.05, 0.79, 1.51], [3.78, 5.73, 3.12], [7.52, 3.63, 9.49], [5.7, 0.03, 1.41], [2.95, 10.02, 0.36], [7.44, 7.8, 5.52], [10.25, 2.38, 3.06]], "O": [[6.94, 9.21, 3.44], [7.78, 2.67, 1.9], [0.23, 5.16, 3.72], [9.32, 7.65, 0.52], [6.9, 1.1, 8.85], [5.41, 4.79, 10.88], [1.89, 3.35, 2.12], [1.2, 3.22, 5.12], [9.26, 1.06, 9.0], [5.12, 1.34, 6.87], [7.48, 10.77, 5.95], [10.34, 9.9, 6.81], [3.13, 10.09, 6.85], [5.77, 4.06, 2.73], [9.31, 0.06, 1.83], [7.62, 1.96, 4.26], [1.09, 3.22, 9.86], [2.86, 5.56, 9.51], [3.93, 7.15, 0.71], [10.11, 9.81, 4.3], [4.3, 8.54, 2.73], [8.68, 4.38, 3.87], [3.31, 1.36, 3.07], [8.89, 7.88, 8.79], [3.31, 1.88, 0.48], [1.68, 8.42, 2.69], [10.24, 5.64, 9.66], [7.07, 6.87, 10.31], [6.08, 5.9, 7.64], [9.44, 5.2, 1.57], [1.23, 0.15, 5.61], [4.82, 3.35, 8.87], [9.88, 3.23, 8.36], [5.73, 5.32, 5.12], [1.02, 6.34, 0.94], [1.07, 8.78, 8.39], [4.43, 3.22, 4.7], [6.59, 6.68, 2.43], [0.21, 9.56, 0.15], [9.36, 5.75, 6.62], [5.63, 9.81, 7.77], [1.05, 0.63, 9.64], [7.98, 9.63, 10.4], [9.86, 2.05, 0.35], [9.69, 1.31, 5.67], [0.89, 4.73, 7.36], [5.88, 2.27, 0.27], [2.94, 5.71, 6.07], [4.43, 0.57, 9.35], [1.26, 8.0, 5.91], [3.82, 7.9, 8.21], [5.2, 10.86, 4.33], [3.01, 2.83, 6.99]], "Si": [[9.69, 5.59, 3.17], [2.39, 1.8, 1.83], [8.2, 8.05, 10.3], [10.34, 1.31, 1.73], [8.01, 1.34, 5.76], [5.57, 0.49, 8.17], [8.17, 2.32, 8.5], [8.64, 2.82, 3.25], [1.41, 10.64, 0.14], [4.82, 4.65, 3.92], [5.91, 3.42, 10.06], [4.33, 9.0, 7.13], [10.53, 10.83, 5.45]], "Y": [[4.86, 6.53, 9.55], [8.2, 5.72, 8.44], [2.69, 5.17, 0.82], [5.6, 1.87, 2.8], [9.99, 3.8, 6.11], [1.92, 6.8, 7.9], [9.66, 7.81, 5.77], [10.46, 8.97, 2.27], [7.21, 4.82, 1.27], [7.66, 0.75, 0.32], [2.93, 2.24, 9.07], [10.12, 9.76, 9.06], [5.45, 3.62, 6.75], [3.38, 1.1, 5.36], [2.83, 7.41, 4.48]]}}, "density": {"method": "The volume that VASP's r²SCAN+rVV10 gave after the learned potential's quench.", "known_error": "It was 4% from the measured density (root mean square) in 45 oxide glasses and dense films.", "g_per_cm3": 3.89}, "thermal_conductivity": {"method": "Calculated by the harmonic theory of Allen and Feldman, in r²SCAN+rVV10 without spin, by our plane-wave PAW DFT code. That relaxed the cell's atoms again at its volume, to 0.003 eV/Å, and found its force constants by perturbation theory, at 500 eV and Γ. They were interpolated to 4×4×4 wavevectors, with the long-ranged forces of the Born charges. A mode's diffusivity sums its couplings to the others by the heat flux, and we gave that sum's delta function a Gaussian's standard deviation of 1.3 meV, which is four spacings of the lower half of the modes. The modes have Bose–Einstein statistics, and the structure is frozen at every temperature. Anharmonicity, the long free paths of sound waves, any electrons' heat and a film's interfaces are left out.", "known_error": "It usually reads low, and it failed its check on films. For about 55 bulk oxide glasses at room temperature, it gave a median 0.8 of the measured value, and 0.65 to 1.1 for eight in ten. About a quarter of those were measured as diffusivities, which we multiplied by our own heat capacities. For 19 oxide and nitride films the median was 0.8 too, but that range was 0.5 to 1.6, and it predicted the changes between one laboratory's films no better than assuming none. In–Zn and In–Ga–Zn oxides read 0.45 to 0.75, and no oxide of Hf or Zr could be checked. Other temperatures are nearly unchecked, and the cold values can be much lower still, as Si₃N₄'s was at 100 K.", "at_300_k_w_per_m_k": 0.888, "along_x_y_and_z_at_300_k_w_per_m_k": [0.91, 0.877, 0.877], "by_temperature_w_per_m_k": {"100 K": 0.432, "150 K": 0.608, "200 K": 0.733, "250 K": 0.822, "300 K": 0.888, "400 K": 0.973, "500 K": 1.02, "600 K": 1.06}}, "dielectric_response": {"method": "Perturbation theory in r²SCAN+rVV10 by our DFT code, on a shifted 2×2×2 mesh, with the ions' part from the harmonic modes at Γ. One soft mode can dominate that part in a cell.", "known_error": "These weren't themselves checked against measurements. In 356 oxide cells both constants were a median 2% above those of a method in VASP, whose static constant erred by about 25% against measured oxides. That one was 1.6 to 1.8 times too high for five of nine films with much La or Zr, and only 0.4 to 0.6 of the four highest measured constants, those of Nb₂O₅, SrTa₂O₆, LaLuO₃ and a bismuth borate.", "electronic_dielectric_constant": 3.36, "static_dielectric_constant": 11.7, "mean_born_charges_e": {"Al": 2.65, "N": -2.29, "O": -2.04, "Si": 3.17, "Y": 3.71}}, "run_times": ["r²SCAN+rVV10 relaxation, perturbation theory with a field and Allen–Feldman sums in our DFT code (104 atoms): 462 s on 16 vCPUs (AMD EPYC)."]}